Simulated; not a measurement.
{"formula": "Sr2ZnSnS5", "space_group": "Cmc2_1", "property": "infrared spectrum", "method": {"name": "r²SCAN, from the harmonic vibrations at Γ and the Born charges", "program": "dft", "known_error": "In our tests of r²SCAN on 200 measured infrared and Raman lines of 41 crystals, half of the frequencies were within 1.6% and nine in ten within 7%, soft ones worst, but no intensity was compared with a measurement."}, "notes": ["By symmetry, the optical modes are 9A2, seen in Raman spectra alone; and 17A1 + 8B1 + 17B2, seen in both Raman and infrared spectra.", "Only a few kinds of bond are examined in naming a mode's motion, so it may also stretch others.", "The lines are at their harmonic, transverse frequencies. Stability away from Γ wasn't calculated. Intensities are areas, averaged over directions and for a mole of the formula as it's written. A relative one has the largest as 100, and is null where symmetry forbids the line. Brackets give the direction of the field that is absorbed. Only the main shares of the kinetic energy are given.", "The values leave out spin–orbit coupling."], "structure": {"cell": {"a": 3.918, "b": 17.262, "c": 12.41}, "sites": [["Sr", "4a", 0, 0.1022, 0], ["Sr", "4a", 0, 0.1266, 0.3679], ["Zn", "4a", 0, 0.4403, 0.2404], ["Sn", "4a", 0, 0.215, 0.6543], ["S", "4a", 0, 0.0655, 0.6369], ["S", "4a", 0, 0.278, 0.0125], ["S", "4a", 0, 0.3017, 0.2956], ["S", "4a", 0, 0.3582, 0.6772], ["S", "4a", 0, 0.4983, 0.9002]], "relaxed_in": "r²SCAN", "starting_structure": "a calculated one from the Alexandria database"}, "values": {"infrared_active_lines": 42, "strongest_line_cm-1": 155, "its_intensity_km_per_mol": 791, "total_intensity_km_per_mol": 3415, "highest_polar_longitudinal_frequency_cm-1": 356, "lines": [{"frequency_cm-1": 40, "symmetry": "A1 (∥ c)", "relative_intensity": 7, "raman_active": true, "kinetic_energy": "Sr 48%, S 25%, Sn 19%"}, {"frequency_cm-1": 50, "symmetry": "B2 (∥ b)", "relative_intensity": 2, "raman_active": true, "kinetic_energy": "Sr 86%"}, {"frequency_cm-1": 51, "symmetry": "A2", "relative_intensity": null, "raman_active": true, "kinetic_energy": "Sn 56%, S 22%"}, {"frequency_cm-1": 60, "symmetry": "A1 (∥ c)", "relative_intensity": 0, "raman_active": true, "kinetic_energy": "Sr 51%, S 20%, Sn 18%"}, {"frequency_cm-1": 68, "symmetry": "B1 (∥ a)", "relative_intensity": 0, "raman_active": true, "kinetic_energy": "Sr 44%, Sn 35%, S 16%"}, {"frequency_cm-1": 70, "symmetry": "A2", "relative_intensity": null, "raman_active": true, "kinetic_energy": "Sr 71%, S 16%"}, {"frequency_cm-1": 71, "symmetry": "A1 (∥ c)", "relative_intensity": 0, "raman_active": true, "kinetic_energy": "Zn 47%, Sr 25%, S 18%"}, {"frequency_cm-1": 78, "symmetry": "B2 (∥ b)", "relative_intensity": 0, "raman_active": true, "kinetic_energy": "Sn 45%, S 31%"}, {"frequency_cm-1": 86, "symmetry": "B2 (∥ b)", "relative_intensity": 0, "raman_active": true, "kinetic_energy": "Zn 62%, S 21%"}, {"frequency_cm-1": 87, "symmetry": "A1 (∥ c)", "relative_intensity": 7, "raman_active": true, "kinetic_energy": "Sr 55%, S 23%"}, {"frequency_cm-1": 89, "symmetry": "B1 (∥ a)", "relative_intensity": 5, "raman_active": true, "kinetic_energy": "Zn 56%, Sn 26%, S 17%"}, {"frequency_cm-1": 92, "symmetry": "A2", "relative_intensity": null, "raman_active": true, "kinetic_energy": "Sr 63%"}, {"frequency_cm-1": 93, "symmetry": "A2", "relative_intensity": null, "raman_active": true, "kinetic_energy": "Zn 44%, Sr 27%, S 15%"}, {"frequency_cm-1": 96, "symmetry": "B2 (∥ b)", "relative_intensity": 2, "raman_active": true, "kinetic_energy": "Sr 53%, S 20%"}, {"frequency_cm-1": 106, "symmetry": "B1 (∥ a)", "relative_intensity": 0, "raman_active": true, "kinetic_energy": "Sr 98%"}, {"frequency_cm-1": 114, "symmetry": "A1 (∥ c)", "relative_intensity": 7, "raman_active": true, "kinetic_energy": "Sr 61%, Sn 20%"}, {"frequency_cm-1": 115, "symmetry": "B2 (∥ b)", "relative_intensity": 0, "raman_active": true, "kinetic_energy": "Sr 69%, Zn 18%"}, {"frequency_cm-1": 118, "symmetry": "B2 (∥ b)", "relative_intensity": 5, "raman_active": true, "kinetic_energy": "Sr 42%, Sn 25%, Zn 16%"}, {"frequency_cm-1": 125, "symmetry": "A1 (∥ c)", "relative_intensity": 0, "raman_active": true, "kinetic_energy": "Zn 46%, S 31%, Sn 19%"}, {"frequency_cm-1": 145, "symmetry": "A2", "relative_intensity": null, "raman_active": true, "kinetic_energy": "S 95%"}, {"frequency_cm-1": 149, "symmetry": "A1 (∥ c)", "relative_intensity": 1, "raman_active": true, "kinetic_energy": "Sr 88%"}, {"frequency_cm-1": 155, "symmetry": "B1 (∥ a)", "relative_intensity": 100, "raman_active": true, "kinetic_energy": "S 81%"}, {"frequency_cm-1": 161, "symmetry": "B2 (∥ b)", "relative_intensity": 0, "raman_active": true, "kinetic_energy": "Sr 63%, S 21%"}, {"frequency_cm-1": 179, "symmetry": "A2", "relative_intensity": null, "raman_active": true, "kinetic_energy": "S 85%"}, {"frequency_cm-1": 189, "symmetry": "A1 (∥ c)", "relative_intensity": 16, "raman_active": true, "kinetic_energy": "S 86%"}, {"frequency_cm-1": 190, "symmetry": "B1 (∥ a)", "relative_intensity": 4, "raman_active": true, "kinetic_energy": "S 97%"}, {"frequency_cm-1": 192, "symmetry": "B2 (∥ b)", "relative_intensity": 0, "raman_active": true, "kinetic_energy": "S 86%"}, {"frequency_cm-1": 203, "symmetry": "B1 (∥ a)", "relative_intensity": 22, "raman_active": true, "kinetic_energy": "S 96%"}, {"frequency_cm-1": 213, "symmetry": "A2", "relative_intensity": null, "raman_active": true, "kinetic_energy": "S 91%"}, {"frequency_cm-1": 217, "symmetry": "B2 (∥ b)", "relative_intensity": 39, "raman_active": true, "kinetic_energy": "S 76%"}, {"frequency_cm-1": 218, "symmetry": "B1 (∥ a)", "relative_intensity": 33, "raman_active": true, "kinetic_energy": "S 82%, Sr 17%"}, {"frequency_cm-1": 219, "symmetry": "A2", "relative_intensity": null, "raman_active": true, "kinetic_energy": "S 85%"}, {"frequency_cm-1": 221, "symmetry": "A1 (∥ c)", "relative_intensity": 1, "raman_active": true, "kinetic_energy": "S 71%, Sn 18%"}, {"frequency_cm-1": 224, "symmetry": "B2 (∥ b)", "relative_intensity": 46, "raman_active": true, "kinetic_energy": "S 81%"}, {"frequency_cm-1": 226, "symmetry": "A1 (∥ c)", "relative_intensity": 24, "raman_active": true, "kinetic_energy": "S 75%, Sn 17%"}, {"frequency_cm-1": 238, "symmetry": "B2 (∥ b)", "relative_intensity": 11, "raman_active": true, "kinetic_energy": "S 89%"}, {"frequency_cm-1": 241, "symmetry": "A1 (∥ c)", "relative_intensity": 31, "raman_active": true, "kinetic_energy": "S 68%, Sn 26%"}, {"frequency_cm-1": 252, "symmetry": "A1 (∥ c)", "relative_intensity": 1, "raman_active": true, "kinetic_energy": "S 88%"}, {"frequency_cm-1": 252, "symmetry": "B2 (∥ b)", "relative_intensity": 8, "raman_active": true, "kinetic_energy": "S 92%"}, {"frequency_cm-1": 261, "symmetry": "A1 (∥ c)", "relative_intensity": 0, "raman_active": true, "kinetic_energy": "S 94%"}, {"frequency_cm-1": 274, "symmetry": "A1 (∥ c)", "relative_intensity": 8, "raman_active": true, "kinetic_energy": "S 88%"}, {"frequency_cm-1": 275, "symmetry": "B2 (∥ b)", "relative_intensity": 7, "raman_active": true, "kinetic_energy": "S 96%"}, {"frequency_cm-1": 281, "symmetry": "A1 (∥ c)", "relative_intensity": 2, "raman_active": true, "kinetic_energy": "S 92%"}, {"frequency_cm-1": 284, "symmetry": "A2", "relative_intensity": null, "raman_active": true, "kinetic_energy": "S 80%, Zn 20%", "motion": "stretches Zn–S"}, {"frequency_cm-1": 284, "symmetry": "B1 (∥ a)", "relative_intensity": 11, "raman_active": true, "kinetic_energy": "S 79%, Zn 20%", "motion": "stretches Zn–S"}, {"frequency_cm-1": 285, "symmetry": "B2 (∥ b)", "relative_intensity": 4, "raman_active": true, "kinetic_energy": "S 93%"}, {"frequency_cm-1": 293, "symmetry": "B2 (∥ b)", "relative_intensity": 3, "raman_active": true, "kinetic_energy": "S 71%, Sn 25%"}, {"frequency_cm-1": 300, "symmetry": "A1 (∥ c)", "relative_intensity": 0, "raman_active": true, "kinetic_energy": "S 91%"}, {"frequency_cm-1": 301, "symmetry": "B2 (∥ b)", "relative_intensity": 4, "raman_active": true, "kinetic_energy": "S 88%"}, {"frequency_cm-1": 336, "symmetry": "A1 (∥ c)", "relative_intensity": 9, "raman_active": true, "kinetic_energy": "S 74%, Zn 25%", "motion": "stretches Zn–S"}, {"frequency_cm-1": 351, "symmetry": "B2 (∥ b)", "relative_intensity": 3, "raman_active": true, "kinetic_energy": "S 70%, Zn 29%", "motion": "stretches Zn–S"}]}, "ground_state": {"method": "r²SCAN", "program": "dft", "energy_above_hull_meV_per_atom": 44, "magnetic_order": "none"}, "notes_on_the_results": {"notes": ["The Born charges, as means over directions and each element's atoms, are 2.63 for Sr, 1.82 for Zn, 4.10 for Sn and −2.24 for S. A line's dipole needn't follow from the mean Born charges, since their principal values run from 1.26 to 2.15 for Zn, from 3.08 to 5.47 for Sn and from −3.07 to −1.56 for S.", "The remaining notes are on the crystal's structure and ground state.", "At its size, the gap in r²SCAN is typically 20 to 40% too narrow, by our tests, and can be under half the real one."]}, "run_times": {"this_property": ["r²SCAN DFPT Γ-point phonons, permittivity and Born charges with their ground state (18 atoms, 81 k-points, further k-points of its own for the field's response): 5.8 min on 16 vCPUs (Intel Xeon)."]}}